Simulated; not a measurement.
{"film": "W", "face": "W(110)", "precursor": "W(C6H6)2", "co_reactants": ["O3"], "abbreviations": {"C6H6": "benzene, C6H6"}, "about": "A calculated cycle of thermal atomic layer deposition (ALD), in growth on one face of the film itself, so it says nothing of nucleation on another material. Its values are calculated, and use a measurement only where they say so. The precursor and the process may never have been tried, and volatility wasn't calculated. * marks an adsorbed species, (g) a gas and (s) a solid. Formulas show which atoms are joined, and no multiple bonds.", "caveat": "In rev-vdW-DF2's tests of this slab with Cl, CO and an adatom, a finer k-mesh than the energies' moved an energy of adsorption by up to 0.04 eV (2.1%), a wider cell (where the site was the same) by 0.010 eV (0.5%), and more held layers by 0.02 eV (0.8%), where the percentages are of those energies' mean size.", "series": ["Thermal ALD on W(110) with O3, in which the metal's precursor changes", "Thermal ALD on W(110) from W(C6H6)2, in which the co-reactant changes", "Thermal ALD from W(C6H6)2 and O3, in which the film or its face changes"], "conditions": "W(C6H6)2 at 10 Pa for 2 s, then O3 at 100 Pa for 10 s, each followed by 5 s in vacuum.", "method": {"slab": "The slab was cut from the crystal at rev-vdW-DF2's lattice (a = 3.172 Å), and is 6.7 Å thick, with its lowest 50% of atoms held.", "dft": "Plane-wave PAW DFT in our DFT code. Each adsorbed fragment and each step was calculated alone on a slab about 11 to 14 Å wide. Learned potentials proposed poses and paths, and rev-vdW-DF2 gave the structures and the adsorbates' harmonic vibrations. r²SCAN+rVV10, optB88-vdW and RPBE are single points on those. optB88-vdW is close kin to rev-vdW-DF2, so their agreement shows little. RPBE has no dispersion, and can leave a molecule unbound on those structures, which acts as a false barrier to its landing, so its kinetics means little for bulky precursors.", "network": "The steps were listed by rule: the loss of each ligand, the scissions of small fragments, chosen transfers of H and of ligands, and the ways to volatile products. A step outside that list may be faster. A metal complex or silane that any of our cycles doses is taken only in the pose in which it lands, even where a step makes it on the face. Some have a form that is lower by 0.2 to about 2 eV, so such a step can be far too slow. A larger ligand breaks down only by the one or two routes that a rough search with the learned potential PET-MAD found easiest, and takes H in one order. That choice matters: for one Ru precursor, adding other cycles' carbon fragments cut the growth 7 to 600 times, and the precursor's own deposition thousands of times.", "rates": "Harmonic transition-state theory, on the adsorbates' own modes less a saddle's lowest, with those under 50 cm⁻¹ raised to that, and ideal gases with their full entropy. There's no tunnelling, and equivalent paths count once. Diffusion and a molecule's landing in its adsorbed state are assumed to have no barrier. An atom joins or leaves a solid, with no barrier, as a bare adatom. On a flat face a lone one usually lies well above the solid, so the last ligand may leave more easily at a real step or island. A metal atom can also do so with one of the face's O, as at a kink, and in a further run with one halogen. Either can give etching, which may or may not be real. Where DFT's layers of a compound film's own elements, or of Al or Zn, gather into islands, atoms also pass straight between those and the solids, which can speed etching as well as growth, though a step's values are a lone adatom's. Other atoms first have to leave theirs.", "simulation": "Our own mean-field rate equations, with 15 sites a nm² and nothing fitted to measurements, ran from the clean face for up to 100 cycles. Residues can go on building up for thousands, so even a growth that isn't marked as still changing may later fall, or stop. By-products never return, one with a metal, Si or B but no C or H leaves no faster than its vapour pressure in that functional allows (where it isn't also a reactant, and the calculated solids and 100 Pa of O2 can make it up; RPBE's is often many powers of ten above the others', and can give false etching), and the face keeps its structure. In a cycle, residues stay on top and block the face, and a solid that their chemical potentials favour is only noted. The precursor was also run by itself, on the steps that all its cycles on this face share, and once more with its metal's carbides, nitrides, oxides and phosphides free to grow and one atomic layer of the film within reach. Any carbon of its own can also become graphite, with no barrier, in a third such run, and in no other. In those three its own O, and its N except on a nitride, are crowded as its other fragments are. No other solid has a surface of its own, so the model can miss the growth of an oxide that ends a real window. The cycles ended sooner only where they repeated exactly, or were very slow to integrate. Any others are marked as still changing if their deposit varied by over 5% plus 0.005 atoms a nm² in the last 30, unless they swing. A swing's mean can depend on the time steps. Bare foreign adatoms that are under 1e-20 a site name no solid, unless the face also holds islands of them, or bare carbon chains.", "crowding": "A fragment's binding weakens as in DFT's layers of it, or of one with the same two or more atoms other than H, and steeply beyond the densest, which a small cell can make too sharp for a large ligand. Any other, and NH3, is raised by the layer's spreading pressure times its van der Waals footprint, and if it's volatile by at most its binding. Any attraction in DFT's layers is left out, unless single atoms gather into islands. A gas with a calculated vapour pressure counts as volatile above 1e-4 Pa, a sharp switch that can itself start or stop the growth. Only this cycle's own layers lend their curves, so another cycle on this face may crowd the same fragment differently. A molecule that may lie on top of the layer takes almost no room, so one that evaporates slowly can pile up past a layer. A metal complex's saddle is raised as its reactants are, and any other by the mean of its two sides. There are no hydrogen bonds between unlike species, so NH3 and H2O are hindered too much. In 5678 of our rev-vdW-DF2 calculations of a fragment or a saddle in a layer of another, made after this rule was chosen, the mean rise was 0.52 eV, and 0.80 eV by this rule, whose mean error was 0.50 eV (77% of the rises' mean size). 40% of those layers were of O, CO, Cl or F, and 75% on pure metals. A full layer can jam, since a step's products need their whole size in it, which can give a false lack of growth. Growth can be very sensitive to those sizes: making one residue 7% smaller cut one cycle's a hundredfold, and giving fragments that differ only in H their own sizes, in place of one, moved some onsets by over 200 K, in several functionals alike. The model also assumes that H crowds only H, that bare metal atoms crowd only each other, that a co-reactant's own O, N, halogen, Si, B, Al or Zn species crowd only each other (but for O beside a halide or oxide precursor), and that all the rest crowd each other. In DFT's layers those groups do crowd each other. The assumption stands in for a real layer's defects and for reactions on top of it, so the groups' amounts can add up to more than a real face holds. One further run has a single group. Where a layer was calculated in two cells, and its lone fragment binds more strongly in the wider one than in the narrower, that gain is left out, as is any smaller repulsion."}, "checks_against_measurements": ["This model missed our pass mark against published processes (70% of each outcome right, and temperatures within 50 K, better than guessing their median and 75% in order). So did an earlier version, whose cases guided its changes. It ran at its own doses, on flat faces, and is fitted to no case, but wasn't built blind to any. Growth counted, self-limited or not, at any temperature that the paper tried, unless one foreign solid stayed favoured. The figures are rev-vdW-DF2's. Its new cases are too few for a pass. Of 6 processes that grew the metal, it grew it in 3, but all of those are just old cases with one more dose. In 6 that grew an oxide or a nitride, it grew no metal, but nothing else either. For 7 precursors, its temperatures of decomposition were a mean 219 K from the published ones (42% of the absolute temperature; +162 K with its sign), or 120 K (23%; +40 K) if their carbon can become graphite, against 85 K for guessing their median. Many of the published ones are only upper bounds, and one is disputed. On the old cases, which are no test of the changes, it grew the metal in 19 of the 24 that did (RPBE in 4, and rev-vdW-DF2 in 2 if every adsorbate crowds every other), and wrongly in 3 of the 11 that didn't. It was off by 78 K (16%; +58 K) in 18 lowest reported temperatures of growth, against 47 K for guessing, and by 267 K (50%; +255 K) in 8 of decomposition, or 126 K (24%; +37 K) with graphite, against 86 K. Temperatures outside 50 to 650 °C count as those ends, and without graphite 9 of the 15 precursors didn't decompose below 650 °C. Most of the processes that grew the metal burn the ligands of Ru, Rh or Ir, and none confirms the model's growth from a chloride, or of a silicide or an aluminide.", "The model also missed our pass mark on published processes for Co, Cu, Ni, Pt, W and four nitrides, with no silicide or aluminide among them. They were listed beforehand, but the model was then changed after runs on closely related cycles, and a few weren't calculated. In rev-vdW-DF2 it grew the metal in 13 of 15 that did (7 if every adsorbate crowds every other, and 4 in RPBE), though two of those were only a Cu precursor's own decomposition. The count stayed at 13 until more of nitrogen's steps were added, which made it 14, but that came after these results had been seen, so the gain is no test. It grew the metal in just 2 of 12 more that had been set aside as poorer tests. It grew a conducting nitride in 2 of 10 that did, and only from 450 °C. Of 28 that gave an oxide, another nitride or nothing, it wrongly grew the conductor in 11 (4 with that crowding), and nothing in 14. With O₂ or O₃ as the only co-reactant, all 12 processes of Co, Cu, Ni and W really gave oxides, but it gave the metal in 7. It was off by a mean 122 K (23% of the absolute temperature; +89 K with its sign) in 11 lowest reported temperatures of growth, most of all on the nitrides, against 79 K for guessing their median. In 11 temperatures of decomposition, many only bounds and none on Cu or Ni, it was off by 264 K (51%; +264 K), or 135 K (26%; +84 K) with graphite, against 66 K. Those figures count as 650 °C the 2 that didn't grow below that, and the 7 that didn't decompose (1 with graphite).", "Against the tabulated enthalpies of 26 whole reactions of 12 precursors (halides, carbonyls and RuO₄), for each molecule of precursor, the mean absolute error was 1.57 eV (47% of the mean size) in rev-vdW-DF2, 1.59 (47%) in r²SCAN+rVV10, 1.94 (57%) in optB88-vdW and 1.76 (52%) in RPBE. Every one was too far uphill in every method, so the methods' spread doesn't show this error. VASP repeated three of them in all but RPBE, and was a further 0.05 to 0.36 eV uphill (2% to 13% of the error). In rev-vdW-DF2, 93 differences between them of over 0.3 eV (5.1 on average) were 15% off, and 95% had the right sign. So rev-vdW-DF2 missed our pass mark (0.5 eV and 15%). For 3 that burn two precursors' ligands, the mean absolute error was 5.53 eV (8.9% of the mean size) in rev-vdW-DF2, 4.46 (7.1%) in r²SCAN+rVV10, 5.67 (9.1%) in optB88-vdW and 4.88 (7.8%) in RPBE. So rev-vdW-DF2 missed our pass mark (the same).", "Against 15 barriers of small molecules on Ru, Rh, Ir and NiAl, derived from measurements (three are those of functionals that match molecular beams, one of them RPBE), the mean absolute error was 0.41 eV (46% of the mean size) in rev-vdW-DF2, 0.50 (55%) in r²SCAN+rVV10, 0.35 (39%) in optB88-vdW and 0.16 (18%) in RPBE. On average rev-vdW-DF2 put the 7 from the gas 0.56 eV (77%) too low, the 5 splittings on the surface 0.29 eV (31%) too low and the 3 recombinations 0.28 eV (22%) too high. In rev-vdW-DF2, 29 differences between them of over 0.2 eV (0.87 on average) were 58% off, and 86% had the right sign. So rev-vdW-DF2 missed our pass mark (0.2 eV and 25%, with differences under 50% off and 85% right in sign). RPBE met it. Trends between faces are barely tested. No measured case had a halogen, a precursor or a large ligand, or was on Mo or a silicide.", "Against 9 binding energies of H, O and small molecules on Ru, Rh and Ir, derived from measurements, the mean absolute error was 0.33 eV (29% of the mean size) in rev-vdW-DF2, 0.49 (43%) in r²SCAN+rVV10, 0.33 (29%) in optB88-vdW and 0.29 (25%) in RPBE. In rev-vdW-DF2, all of them were too strong. RPBE's error is mostly that of NH₃ and two alkanes, which it binds too weakly or not at all. In rev-vdW-DF2, 7 differences between them of over 0.2 eV (0.61 on average) were 25% off, and 100% had the right sign. So rev-vdW-DF2 missed our pass mark (0.2 eV and 25%, with differences under 50% off and 85% right in sign). Trends between faces are barely tested. No measured case had a halogen, a precursor or a large ligand, or was on Mo or a compound."], "this_network": {"fragments": 74, "steps": {"with a saddle": 125, "with an estimated top": 4, "dropped, since a fragment of theirs falls apart by itself": 1}, "layers": 11}, "how_steps_are_given": "Each functional's list is the reaction energy and the barrier (electronic, in eV), and log10 of the rate constant per second at 200, 300 and 400 °C. All are for the bare face, and count from reactants that lie apart, so crowding changes them. A rate is the constant times each reactant's coverage, and a landing's is for one site at its dose's pressure. The bonds and the prefactor are rev-vdW-DF2's, and the prefactor goes with the electronic barrier at 300 °C. The lists of fastest steps rank only scissions, chosen transfers and desorption, and not additions or most other reverse steps, which may be faster.", "cycle": {"simulation": "rev-vdW-DF2's at 400 °C", "outcome": "self-limited growth", "its last cycle's balance for each W atom, to two figures, without traces but with side reactions, which an endless supply of gas can make huge": "W(C6H6)2(g) + 5.3e+06 O3(g) → W(s) + 0.97 C6H6(g) + 5.8 CO2(g) + 0.38 CO(g) + 3.1 H2(g) + 7.9e+06 O2(g)", "route": "One closed route along that cycle's net flows, for one unit of W. Others run beside it, so its net reaction needn't be the balance.", "net": {"reaction": "W(C6H6)2(g) + 12 O3(g) → W(s) + C6H6(g) + 6 CO2(g) + 3 H2(g) + 12 O2(g)", "electronic energy, and free energy at 200, 300 and 400 °C with each gas at 1 bar, in eV": {"rev-vdW-DF2": [-41.81, -48.07, -49.32, -50.55], "r²SCAN+rVV10": [-47.37, -53.62, -54.87, -56.11], "optB88-vdW": [-42.64, -48.9, -50.15, -51.38], "RPBE": [-43.85, -50.11, -51.36, -52.59]}, "agreement": "The functionals agree on the sign at 300 °C, where they differ by up to 5.55 eV, or 11% of its mean size.", "by_other_methods": {"about": "Enthalpy at 298 K, partly from measurement. The gases and the solid's free atoms are in each method, in Gaussians, with rev-vdW-DF2's vibrations. The atoms condense by their elements' measured enthalpies of sublimation (CRC Handbook, 2000), and a compound forms from its elements in rev-vdW-DF2. It has no spin–orbit coupling, whose lowering of a heavy atom would put deposition further downhill. No rate or simulation uses it. Against the tabulated enthalpies of 12 reductions of gaseous halides and oxides by H₂, the mean absolute error was 0.46 eV (20% of the mean size) in ωB97M-V, 0.55 (23%) in ωB97M(2) and 0.35 (15%) in CCSD(T). So ωB97M-V missed our pass mark (0.5 eV and 15%). On the 26 reactions by which the slabs' methods were checked, the mean absolute error was 0.72 eV (21% of the mean size) in ωB97M-V, 0.85 (25%) in ωB97M(2) and 0.32 (9.4%) in CCSD(T). On the 3 that burn ligands, the mean absolute error was 1.68 eV (2.7% of the mean size) in ωB97M-V, 1.68 (2.7%) in ωB97M(2) and 0.32 (2.1%) in CCSD(T) (on the 1 that gave a value). No scored case had Rh or Ir.", "enthalpy_at_25_°C_eV": {"CCSD(T)": -46.12, "ωB97M-V": -50.26, "ωB97M(2)": -48.83}}}, "doses": [{"dose": "W(C6H6)2", "sum": "W(C6H6)2(g) → W(s) + C6H6(g) + 3 H2(g) + 3 C2*", "steps": [{"step": "W(C6H6)2(g) → W(C6H6)2*", "rev-vdW-DF2": [-1.89, 0.0, 3.6, 3.6, 3.6], "r²SCAN+rVV10": [-2.2, 0.0, 3.6, 3.6, 3.6], "optB88-vdW": [-1.69, 0.0, 3.6, 3.6, 3.6], "RPBE": [-0.03, 0.0, 1.2, 1.1, 1.2]}, {"step": "W(C6H6)2* → W(cyclo[CCHCHCHCHCH])(C6H6)* + H*", "rev-vdW-DF2": [-4.67, 0.62, 7.3, 8.2, 8.9], "r²SCAN+rVV10": [-5.17, 0.58, 7.7, 8.6, 9.2], "optB88-vdW": [-4.54, 0.68, 6.7, 7.7, 8.4], "RPBE": [-3.76, 0.66, 7.0, 7.9, 8.6], "bonds_at_the_saddle": "C–H 1.58 Å", "log10_prefactor": 13.7}, {"step": "W(cyclo[CCHCHCHCHCH])(C6H6)* → W(C6H6)* + cyclo[CCHCHCHCHCH]*", "rev-vdW-DF2": [0.29, 0.99, 2.4, 4.4, 5.8], "r²SCAN+rVV10": [0.24, 1.16, 0.7, 3.0, 4.6], "optB88-vdW": [0.33, 0.84, 4.1, 5.8, 7.0], "RPBE": [0.33, 0.49, 7.8, 8.9, 9.6], "bonds_at_the_saddle": "W–C 3.14 Å", "log10_prefactor": 13.2}, {"step": "W(C6H6)* → W* + C6H6*", "rev-vdW-DF2": [-0.04, 0.43, 8.0, 8.9, 9.5], "r²SCAN+rVV10": [-0.08, 0.52, 6.9, 8.0, 8.8], "optB88-vdW": [-0.1, 0.33, 9.0, 9.7, 10.2], "RPBE": [-0.19, 0.36, 8.7, 9.5, 10.0], "bonds_at_the_saddle": "W–C 3.37 Å", "log10_prefactor": 12.6}, {"step": "C6H6* → C6H6(g)", "rev-vdW-DF2": [2.53, 2.53, -10.4, -5.7, -2.4], "r²SCAN+rVV10": [2.95, 2.95, -14.9, -9.3, -5.5], "optB88-vdW": [2.29, 2.29, -7.8, -3.5, -0.6], "RPBE": [0.97, 0.97, 6.2, 8.0, 9.3], "log10_prefactor": 16.6}, {"step": "cyclo[CCHCHCHCHCH]* → CHCHCHCHCCH*", "rev-vdW-DF2": [-1.36, 0.68, 6.4, 7.5, 8.3], "r²SCAN+rVV10": [-1.63, 0.62, 7.0, 8.0, 8.8], "optB88-vdW": [-1.19, 0.76, 5.5, 6.8, 7.7], "RPBE": [-1.3, 0.73, 5.8, 7.0, 7.9], "bonds_at_the_saddle": "C–C 1.99 Å", "log10_prefactor": 13.5}, {"step": "CHCHCHCHCCH* → CHCCHCHCCH* + H*", "rev-vdW-DF2": [-1.1, 0.47, 8.9, 9.7, 10.2], "r²SCAN+rVV10": [-1.24, 0.48, 8.9, 9.7, 10.2], "optB88-vdW": [-1.13, 0.5, 8.7, 9.5, 10.0], "RPBE": [-1.23, 0.54, 8.2, 9.1, 9.8], "bonds_at_the_saddle": "C–H 1.46 Å", "log10_prefactor": 13.9}, {"step": "CHCCHCHCCH* → CHCCHCHC* + CH*", "rev-vdW-DF2": [-0.09, 1.0, 3.0, 4.8, 6.1], "r²SCAN+rVV10": [-0.24, 0.99, 3.1, 4.9, 6.2], "optB88-vdW": [-0.05, 1.05, 2.4, 4.3, 5.7], "RPBE": [-0.01, 1.13, 1.5, 3.6, 5.0], "bonds_at_the_saddle": "C–C 2.05 Å", "log10_prefactor": 13.6}, {"step": "CHCCHCHC* → CCHCHC* + CH*", "rev-vdW-DF2": [-0.34, 0.93, 4.2, 5.8, 7.0], "r²SCAN+rVV10": [-0.53, 0.94, 4.1, 5.8, 6.9], "optB88-vdW": [-0.33, 0.95, 4.0, 5.7, 6.9], "RPBE": [-0.42, 0.95, 4.0, 5.7, 6.9], "bonds_at_the_saddle": "C–C 2.03 Å", "log10_prefactor": 14.0}, {"step": "CCHCHC* → CCHCC* + H*", "rev-vdW-DF2": [-0.03, 0.98, 3.6, 5.2, 6.4], "r²SCAN+rVV10": [-0.11, 1.03, 3.1, 4.8, 6.0], "optB88-vdW": [0.05, 1.07, 2.7, 4.5, 5.7], "RPBE": [0.05, 1.08, 2.6, 4.4, 5.6], "bonds_at_the_saddle": "C–H 1.41 Å", "log10_prefactor": 13.9}, {"step": "CCHCC* → CHC* + C2*", "rev-vdW-DF2": [-1.31, 0.26, 10.4, 10.8, 11.1], "r²SCAN+rVV10": [-1.62, 0.16, 11.5, 11.7, 11.9], "optB88-vdW": [-1.29, 0.31, 9.8, 10.4, 10.7], "RPBE": [-1.33, 0.33, 9.7, 10.2, 10.6], "bonds_at_the_saddle": "C–C 1.80 Å", "log10_prefactor": 13.1}, {"step": "CHC* → C2* + H*", "rev-vdW-DF2": [-0.15, 1.0, 3.8, 5.5, 6.7], "r²SCAN+rVV10": [-0.28, 1.04, 3.5, 5.2, 6.4], "optB88-vdW": [-0.13, 1.04, 3.5, 5.2, 6.4], "RPBE": [-0.12, 1.08, 3.0, 4.9, 6.1], "bonds_at_the_saddle": "C–H 1.61 Å", "log10_prefactor": 14.3}, {"step": "CH* → C* + H*", "times": "2", "rev-vdW-DF2": [0.11, 1.28, 0.6, 2.8, 4.4], "r²SCAN+rVV10": [0.01, 1.27, 0.7, 2.9, 4.4], "optB88-vdW": [0.17, 1.33, 0.1, 2.3, 4.0], "RPBE": [0.25, 1.32, 0.2, 2.5, 4.1], "bonds_at_the_saddle": "C–H 1.58 Å", "log10_prefactor": 14.1}, {"step": "2 C* → C2*", "rev-vdW-DF2": [-0.17, 1.71, -4.8, -1.7, 0.5], "r²SCAN+rVV10": [-0.07, 1.87, -6.5, -3.1, -0.7], "optB88-vdW": [-0.24, 1.65, -4.1, -1.1, 1.0], "RPBE": [-0.37, 1.5, -2.5, 0.2, 2.2], "bonds_at_the_saddle": "C–C 2.04 Å", "log10_prefactor": 13.4}, {"step": "2 H* → H2*", "times": "3", "rev-vdW-DF2": [1.03, 1.07, 2.5, 4.6, 6.0], "r²SCAN+rVV10": [1.21, 1.23, 0.6, 3.0, 4.8], "optB88-vdW": [1.0, 1.05, 2.8, 4.7, 6.1], "RPBE": [1.01, 1.06, 2.7, 4.7, 6.1], "bonds_at_the_saddle": "H–H 1.05 Å", "log10_prefactor": 14.0}, {"step": "H2* → H2(g)", "times": "3", "rev-vdW-DF2": [0.43, 0.43, 10.3, 11.0, 11.5], "r²SCAN+rVV10": [0.58, 0.58, 8.8, 9.7, 10.4], "optB88-vdW": [0.37, 0.37, 11.0, 11.5, 11.9], "RPBE": [0.25, 0.25, 12.2, 12.6, 12.8], "log10_prefactor": 14.8}, {"step": "W* → W(s)", "reaction_energy_eV": {"rev-vdW-DF2": -1.3, "r²SCAN+rVV10": -1.36, "optB88-vdW": -1.22, "RPBE": -1.2}}]}, {"dose": "O3", "sum": "12 O3(g) + 3 C2* → 6 CO2(g) + 12 O2(g)", "steps": [{"step": "O3(g) → O2* + O*", "times": "12", "note": "No minimum was found for O3*, whose pieces stand for it.", "rev-vdW-DF2": [-7.22, 0.0, 5.1, 5.0, 5.0], "r²SCAN+rVV10": [-7.71, 0.0, 5.1, 5.0, 5.0], "optB88-vdW": [-7.33, 0.0, 5.1, 5.0, 5.0], "RPBE": [-6.45, 0.0, 5.1, 5.0, 5.0]}, {"step": "C2* + O* → CCO*", "times": "3", "rev-vdW-DF2": [2.29, 2.89, -17.4, -12.1, -8.3], "r²SCAN+rVV10": [2.57, 3.2, -20.7, -14.8, -10.6], "optB88-vdW": [2.31, 2.9, -17.4, -12.1, -8.3], "RPBE": [2.12, 2.87, -17.2, -11.9, -8.1], "bonds_at_the_saddle": "C–O 1.58 Å", "log10_prefactor": 13.4}, {"step": "CCO* → CO* + C*", "times": "3", "rev-vdW-DF2": [-0.27, 0.83, 4.9, 6.5, 7.6], "r²SCAN+rVV10": [-0.43, 0.89, 4.3, 6.0, 7.1], "optB88-vdW": [-0.26, 0.77, 5.6, 7.0, 8.0], "RPBE": [-0.22, 0.62, 7.2, 8.3, 9.2], "bonds_at_the_saddle": "C–C 1.76 Å", "log10_prefactor": 13.8}, {"step": "O2* → O2(g)", "times": "12", "rev-vdW-DF2": [1.62, 1.62, -0.9, 2.0, 4.0], "r²SCAN+rVV10": [1.41, 1.41, 1.3, 3.8, 5.5], "optB88-vdW": [1.65, 1.65, -1.2, 1.7, 3.7], "RPBE": [1.17, 1.17, 3.9, 5.9, 7.3], "log10_prefactor": 16.2}, {"step": "C* + O* → CO*", "times": "3", "rev-vdW-DF2": [1.85, 2.49, -13.0, -8.4, -5.2], "r²SCAN+rVV10": [2.06, 2.76, -15.9, -10.8, -7.2], "optB88-vdW": [1.81, 2.45, -12.6, -8.0, -4.9], "RPBE": [1.53, 2.36, -11.6, -7.2, -4.2], "bonds_at_the_saddle": "C–O 1.88 Å", "log10_prefactor": 13.5}, {"step": "CO* + O* → CO2*", "times": "6", "rev-vdW-DF2": [1.52, 1.69, -5.3, -2.2, 0.0], "r²SCAN+rVV10": [1.7, 1.89, -7.4, -3.9, -1.4], "optB88-vdW": [1.53, 1.68, -5.2, -2.1, 0.1], "RPBE": [1.56, 1.71, -5.5, -2.4, -0.1], "bonds_at_the_saddle": "C–O 1.69 Å", "log10_prefactor": 12.7}, {"step": "CO2* → CO2(g)", "times": "6", "rev-vdW-DF2": [1.63, 1.63, -0.7, 2.3, 4.4], "r²SCAN+rVV10": [1.89, 1.89, -3.5, 0.0, 2.4], "optB88-vdW": [1.58, 1.58, -0.2, 2.7, 4.7], "RPBE": [0.7, 0.7, 9.2, 10.4, 11.3], "log10_prefactor": 16.6}]}]}, "competing_reactions": {"fastest_steps_of_each_reactant_and_ligand": {"W(C6H6)2*": [{"step": "W(C6H6)2* → W(cyclo[CCHCHCHCHCH])(C6H6)* + H*", "values": "as above"}, {"step": "W(C6H6)2* → W(C6H6)* + C6H6*", "note": "Its top isn't a converged saddle, but is held where a learned potential's was.", "rev-vdW-DF2": [-4.34, 2.4, 4.0, 5.1], "r²SCAN+rVV10": [-4.84, 0.85, 3.0, 4.5, 5.5], "optB88-vdW": [-4.17, 0.89, 2.6, 4.1, 5.2], "RPBE": [-3.4, 0.77, 3.9, 5.2, 6.2], "log10_prefactor": 12.0}, {"step": "W(C6H6)2* + O* → W(cyclo[CCHCHCHCHCH])(C6H6)* + OH*", "rev-vdW-DF2": [-3.38, 1.33, -0.5, 1.7, 3.3], "r²SCAN+rVV10": [-3.76, 1.44, -1.7, 0.7, 2.5], "optB88-vdW": [-3.27, 1.35, -0.8, 1.5, 3.1], "RPBE": [-2.47, 1.38, -1.1, 1.3, 2.9], "bonds_at_the_saddle": "C–H 1.45 Å, H–O 1.18 Å", "log10_prefactor": 13.4}, {"step": "W(C6H6)2* → W(C6H6)2(g)", "rev-vdW-DF2": [1.89, 1.89, -4.3, -0.8, 1.7], "r²SCAN+rVV10": [2.2, 2.2, -7.7, -3.6, -0.7], "optB88-vdW": [1.69, 1.69, -2.2, 1.0, 3.2], "RPBE": [0.03, 0.03, 13.0, 13.1, 13.1], "log10_prefactor": 15.8}], "C6H6*": [{"step": "C6H6* → cyclo[CCHCHCHCHCH]* + H*", "rev-vdW-DF2": [-0.04, 0.84, 5.8, 7.1, 8.1], "r²SCAN+rVV10": [-0.09, 5.1, 6.5, 7.6], "optB88-vdW": [-0.04, 0.87, 5.5, 6.9, 7.9], "RPBE": [-0.03, 0.89, 5.3, 6.7, 7.7], "bonds_at_the_saddle": "C–H 1.68 Å", "log10_prefactor": 14.5}, {"step": "C6H6* → CHCHCHCHCHCH*", "rev-vdW-DF2": [-0.45, 0.97, 3.1, 4.8, 6.0], "r²SCAN+rVV10": [-0.64, 0.99, 2.8, 4.6, 5.8], "optB88-vdW": [-0.32, 1.0, 2.7, 4.5, 5.7], "RPBE": [-0.34, 1.0, 2.7, 4.4, 5.7], "bonds_at_the_saddle": "C–C 1.96 Å", "log10_prefactor": 13.3}, {"step": "C6H6* + O* → cyclo[CCHCHCHCHCH]* + OH*", "rev-vdW-DF2": [1.24, 1.49, -2.0, 0.6, 2.4], "r²SCAN+rVV10": [1.31, 1.59, -3.1, -0.3, 1.7], "optB88-vdW": [1.23, 1.54, -2.5, 0.2, 2.0], "RPBE": [1.26, 1.58, -3.0, -0.2, 1.7], "bonds_at_the_saddle": "C–H 1.58 Å, H–O 1.16 Å", "log10_prefactor": 13.7}, {"step": "C6H6* → C6H6(g)", "values": "as above"}]}, "the_precursor_alone": {"about": "One dose and purge of the precursor on the clean face at 400 °C, in rev-vdW-DF2's simulation.", "gases_given_off_less_taken_up_per_nm2": {"H2(g)": 7.0, "W(C6H6)2(g)": -1.5, "C6H6(g)": 0.73}, "left_on_each_nm2": {"C2*": 7.0}, "one_of_its_routes": "W(C6H6)2(g) → W(s) + C6H6(g) + 3 H2(g) + 3 C2*", "steps": [{"step": "W(C6H6)2(g) → W(C6H6)2*", "values": "as above"}, {"step": "W(C6H6)2* → W(cyclo[CCHCHCHCHCH])(C6H6)* + H*", "values": "as above"}, {"step": "W(cyclo[CCHCHCHCHCH])(C6H6)* → W(C6H6)* + cyclo[CCHCHCHCHCH]*", "values": "as above"}, {"step": "W(C6H6)* → W* + C6H6*", "values": "as above"}, {"step": "C6H6* → C6H6(g)", "values": "as above"}, {"step": "cyclo[CCHCHCHCHCH]* → CHCHCHCHCCH*", "values": "as above"}, {"step": "CHCHCHCHCCH* → CHCCHCHCCH* + H*", "values": "as above"}, {"step": "CHCCHCHCCH* → CHCCHCHC* + CH*", "values": "as above"}, {"step": "CHCCHCHC* → CCHCHC* + CH*", "values": "as above"}, {"step": "CCHCHC* → CCHCC* + H*", "values": "as above"}, {"step": "CCHCC* → CHC* + C2*", "values": "as above"}, {"step": "CHC* → C2* + H*", "values": "as above"}, {"step": "CH* → C* + H*", "times": "2", "values": "as above"}, {"step": "2 C* → C2*", "values": "as above"}, {"step": "2 H* → H2*", "times": "3", "values": "as above"}, {"step": "H2* → H2(g)", "times": "3", "values": "as above"}, {"step": "W* → W(s)", "values": "as above"}]}, "by_thermodynamics": {"about": "Each reactant's most favourable overall reaction by itself or with the film, whatever its rate, among the calculated solids and this network's gases, by rev-vdW-DF2's free energy at 300 °C.", "W(C6H6)2": {"reaction": "11 W(s) + W(C6H6)2(g) → 12 WC(s) + 6 H2(g)", "electronic energy, and free energy at 200, 300 and 400 °C with each gas at 1 bar, in eV": {"rev-vdW-DF2": [-8.59, -12.39, -12.88, -13.36], "r²SCAN+rVV10": [-8.09, -11.89, -12.38, -12.86], "optB88-vdW": [-8.11, -11.91, -12.4, -12.88], "RPBE": [-4.4, -8.21, -8.69, -9.18]}, "agreement": "The functionals agree on the sign at 300 °C, where they differ by up to 4.19 eV, or 36% of its mean size."}, "O3": {"reaction": "1.085 W(s) + O3(g) → 0.06383 W17O47(s)", "electronic energy, and free energy at 200, 300 and 400 °C with each gas at 1 bar, in eV": {"rev-vdW-DF2": [-10.59, -9.59, -9.39, -9.2], "r²SCAN+rVV10": [-11.29, -10.28, -10.08, -9.89], "optB88-vdW": [-11.06, -10.06, -9.86, -9.67], "RPBE": [-9.61, -8.6, -8.4, -8.21]}, "agreement": "The functionals agree on the sign at 300 °C, where they differ by up to 1.68 eV, or 18% of its mean size."}}, "decomposition_in_the_gas": {"method": "Single points in Gaussian bases in our DFT code, on PBE0-D3(BJ) structures, for the single steps that a search with the learned potential OrbMol-v2 found likeliest. Saddles have transition-state theory's rates, and bonds that break without one a ceiling, from rejoining at every collision. The rates are for 10 Pa of the vapour in 100 Pa of N2, and are forward ones alone, so less is lost where the products rejoin. Surfaces, chains and routes of several steps aren't counted, and can be far faster. Against 5 measured rates of silanes' and aluminium alkyls' eliminations at high pressure, the rates were off by a mean factor of 18.1 in ωB97M-V, 19.8 in PBE0-D3(BJ) and 86.0 in r²SCAN-D4. As free-energy barriers, in ωB97M-V, 8 differences between them of over 0.2 eV (0.68 on average) were 29% off, and 100% had the right sign. So ωB97M-V missed our pass mark (tenfold, with differences under 50% off and 85% right in sign). No transition metal's rate was checked, nor the slowing at low pressure. These rates aren't in the simulation.", "W(C6H6)2": {"fastest_at_400_°C": "W(C6H6)2 → W(C6H6) + C6H6", "log10 of a ceiling on the calculated channels' forward rate per second at 200, 300 and 400 °C": {"ωB97M-V": [-22.9, -15.5, -10.2], "PBE0-D3(BJ)": [-22.8, -15.4, -10.2], "r²SCAN-D4": [-22.5, -15.1, -10.0], "ωB97M(2)": [-27.0, -18.9, -13.1]}}, "O3": {"fastest_at_400_°C": "O3 → O2 + O", "log10 of a ceiling on the calculated channels' forward rate per second at 200, 300 and 400 °C": {"ωB97M-V": [0.5, 1.8, 2.7], "PBE0-D3(BJ)": [0.5, 1.8, 2.7], "r²SCAN-D4": [-1.4, 0.2, 1.4], "ωB97M(2)": [0.3, 1.6, 2.5], "CCSD(T)": [-1.6, 0.1, 1.3]}}}}, "simulated_growth": {"about": "Simulated every 25 °C. Growth is the metal's atoms a nm² in the last cycle, and counts from 0.15. It's unlimited, as in chemical vapour deposition, if it's over 30 or if a dose of the precursor by itself still deposits over a quarter as much after 200 to 1,900 s of it, on the shared steps, which lack any traps or routes that this cycle's add. That deposit may then still be changing, by tenfold or more. What one reactant deposits otherwise is named at about that share, and etching is a net loss of the metal. Such rates assume an endless supply of gas. Self-limited growth needn't be saturated, since the cycle may clear the residues that stop a reactant by itself. A window is where growth is self-limited, the metal's share of the deposit is within 9 at.% of the film's, the precursor doesn't go on depositing with its residues, and no foreign solid is named. One is named only if it's favoured at the end of every dose (in unlimited growth, of the precursor's), among the elements and the incomplete set of compounds, nearly all binary, that were calculated. The face also has to hold over one atom a nm² of each of its foreign elements, even if only in whole ligands, so a solid may be favoured within a window too. Of several, the one that gains most for each of its atoms is named, though another may be more stable. All four functionals put every checked deposition from a halide, a carbonyl or RuO4 too far uphill, by about half of its enthalpy's mean size, so a lack of growth, or etching, may be false even where they agree.", "doubt": "With O2 or O3 alone, all 12 checked published processes of Co, Cu, Ni and W gave oxides, which can't grow in these cycles, so the growth of metallic W is probably false. The precursor's carbon has no sink in the model's main runs, so any that stays shuts the face, and limits the growth by assumption. A lack of deposition by the precursor alone, or a window's upper end, is therefore no sign that it's stable. In the other limit, if its carbon can also become graphite with no barrier, which may be too easy, the precursor alone first goes on depositing at 200 °C in rev-vdW-DF2. Only bare C atoms and chains become graphite, so any other fragments can jam the face, and delay that by over 100 K. Near or below the simulated amounts of O*, DFT's layers rebuild the face or react, so their saturation is unsure, and a real face may go on reacting. Whether rev-vdW-DF2 has a window rests on which adsorbates are assumed to crowd each other.", "rev-vdW-DF2": {"outcomes": {"50 to 350 °C": "no growth of W, with solid W17O47 favoured", "375 °C": "self-limited growth, with solid W17O47 favoured", "400 to 650 °C": "self-limited growth"}, "°C": [100, 150, 200, 250, 300, 350, 400], "W in a cycle": [0, 0, 0, 0, 0, 0, 2.8], "W from the precursor alone, with no sink for its carbon": [0, 0, 0, 0, 0, 0, 0], "W from the precursor alone, if its residues can form solids, and its carbon graphite, with no barrier": [0, 0, 3.9, 260, 720, 500, 290], "C left in broken ligands by its first dose": [8.3, 8.3, 8.3, 15, 14, 14, 14], "at_350_°C_where_the_cycles_give_no_growth": {"left_on_each_nm2": {"O*": 19, "WO(C6H6)*": 1.9}}}, "r²SCAN+rVV10": {"outcomes": {"50 to 75 °C": "no growth of W, with solid W17O47 favoured", "100 °C": "no growth of W, with solid WO3 favoured", "125 °C": "no growth of W, with solid W17O47 favoured", "150 °C": "no growth of W, with solid WO3 favoured", "175 to 400 °C": "no growth of W, with solid W17O47 favoured", "425 to 450 °C": "self-limited growth, with solid W17O47 favoured", "475 °C": "self-limited growth, with solid WO2 favoured", "500 to 650 °C": "self-limited growth"}, "°C": [100, 150, 200, 250, 300, 350, 400], "W in a cycle": [0, 0, 0, 0, 0, 0, 0], "W from the precursor alone, with no sink for its carbon": [0, 0, 0, 0.021, 0, 0, 0], "W from the precursor alone, if its residues can form solids, and its carbon graphite, with no barrier": [0, 0, 0.024, 1.6, 90, 140, 100], "C left in broken ligands by its first dose": [8.3, 8.3, 8.3, 12, 13, 14, 14], "at_400_°C_where_the_cycles_give_no_growth": {"left_on_each_nm2": {"O*": 19, "WO(C6H6)*": 1.9}}}, "optB88-vdW": {"outcomes": {"50 to 325 °C": "no growth of W, with solid W17O47 favoured", "350 °C": "self-limited growth, with solid W17O47 favoured", "375 to 650 °C": "self-limited growth"}, "°C": [100, 150, 200, 250, 300, 350, 400], "W in a cycle": [0, 0, 0, 0, 0, 1.8, 2.7], "W from the precursor alone, with no sink for its carbon": [0, 0, 0, 0, 0, 0, 0], "W from the precursor alone, if its residues can form solids, and its carbon graphite, with no barrier": [0, 1.4, 15, 140, 180, 120, 79], "C left in broken ligands by its first dose": [8.3, 14, 14, 14, 13, 13, 13], "at_325_°C_where_the_cycles_give_no_growth": {"left_on_each_nm2": {"O*": 19, "WO(C6H6)*": 1.9}}}, "RPBE": {"outcomes": {"50 to 200 °C": "no growth of W, with solid WO3 favoured", "225 to 400 °C": "no growth of W, with solid W17O47 favoured", "425 to 625 °C": "no growth of W", "650 °C": "self-limited growth"}, "°C": [100, 150, 200, 250, 300, 350, 400], "W in a cycle": [0, 0, 0, 0, 0, 0, 0.013], "W from the precursor alone, with no sink for its carbon": [0, 0, 0, 0, 0, 0, 0.0057], "W from the precursor alone, if its residues can form solids, and its carbon graphite, with no barrier": [0, 0, 0, 0, 0, 0, 0.0057], "C left in broken ligands by its first dose": [0, 0, 0, 0.0078, 0.019, 0.04, 0.078], "at_400_°C_where_the_cycles_give_no_growth": {"left_on_each_nm2": {"O*": 14}, "most_limiting_step": "W(C6H6)2* → W(cyclo[CCHCHCHCHCH])(C6H6)* + H*, in the dose and purge of W(C6H6)2. Its barrier on the bare face is 0.66 eV. Made ten times faster both ways, it raises the growth a few cycles later from 0.013 to 0.12, the most of 26 tried that pile up no residue. Over the last 20 of 200 more cycles the mean growth is 0.12 with that haste, and 0.013 without."}}, "rev-vdW-DF2, if every adsorbate crowds every other": {"50 to 75 °C": "no growth of W, with solid W17O47 favoured", "100 to 150 °C": "no growth of W", "175 to 225 °C": "no growth of W, with solid C favoured", "250 to 650 °C": "no growth of W, with solid W17O47 favoured"}}, "one_simulated_cycle": {"about": "Cycle 3 of rev-vdW-DF2's simulation at 400 °C, on each nm². Only the largest amounts are given.", "doses": [{"dose": "W(C6H6)2", "gases_given_off_less_taken_up": {"H2(g)": 8.6, "W(C6H6)2(g)": -2.8, "C6H6(g)": 2.7, "CO2(g)": 2.1, "CO(g)": 1.1}, "left_after_its_purge": {"O*": 14, "C2*": 6.9, "C*": 0.12}}, {"dose": "O3", "gases_given_off_less_taken_up": {"O2(g)": 22000000, "O3(g)": -15000000, "CO2(g)": 14}, "left_after_its_purge": {"O*": 19}}]}, "simulated_window_up_to_400_°C": {"rev-vdW-DF2": "400 °C", "r²SCAN+rVV10": "none", "optB88-vdW": "375 to 400 °C", "RPBE": "none", "agreement": "The functionals disagree on whether there is one.", "rev-vdW-DF2, if every adsorbate crowds every other": "none", "what the precursor's own deposition leaves of each window if its carbon can also become graphite with no barrier": {"rev-vdW-DF2": "none", "optB88-vdW": "none"}, "caveat": "Within rev-vdW-DF2's window, a long dose of the precursor by itself favours solid WC. It might go on decomposing on that solid, which the model can't show, so a real window may end far lower.", "solids_within_a_cycle": "At 400 °C rev-vdW-DF2 favours solid WC after W(C6H6)2, by 0.41 eV an atom; and W17O47 after O3, by 1.81 eV an atom. The model keeps such atoms on top, for another dose to remove, so a real film may be less pure, or that solid.", "self-limited growth, without the window's other conditions": {"rev-vdW-DF2": "375 to 400 °C", "r²SCAN+rVV10": "none", "optB88-vdW": "350 to 400 °C", "RPBE": "none"}}}